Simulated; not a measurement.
{"formula": "Sc6PtGa5", "space_group": "Cmmm", "property": "electric field gradients and quadrupole couplings", "method": {"name": "r²SCAN", "program": "dft", "known_error": "These runs use's own PAW data, which differ from the ground state's."}, "notes": ["The gradients are for atoms at rest. Vzz is the tensor's principal value of largest size. A coupling is the size of eQVzz/h, for the isotope's tabulated quadrupole moment Q (Stone, IAEA, INDC(NDS)-0833, 2021). A site's number counts its element's sites in the structure's order.", "Spin–orbit coupling is left out, which can move the gradients at and beside Pt. In our tests it moved some heavy elements' by next to nothing, and Bi's in Bi₂Se₃ by over half.", "We haven't compared a gradient at Pt with measurement, so the known error doesn't cover it."], "caution": "Some of these results are doubtful; see the notes after them.", "structure": {"cell": {"a": 4.701, "b": 14.088, "c": 6.718}, "sites": [["Sc", "4k", 0, 0, 0.2491], ["Sc", "8n", 0, 0.3353, 0.2474], ["Pt", "2b", 0.5, 0, 0], ["Ga", "2c", 0.5, 0, 0.5], ["Ga", "4i", 0, 0.1661, 0], ["Ga", "4j", 0, 0.1694, 0.5]], "relaxed_in": "r²SCAN", "starting_structure": "a calculated one from the Alexandria database"}, "values": {"sites": {"Sc1": {"Vzz_1e21_V_per_m2": -1.83, "asymmetry": 0.29, "isotope": "45Sc", "quadrupole_coupling_size_MHz": 9.74, "highest_NQR_line_MHz": 2.07}, "Sc2": {"Vzz_1e21_V_per_m2": -1.56, "asymmetry": 0.04, "isotope": "45Sc", "quadrupole_coupling_size_MHz": 8.29, "highest_NQR_line_MHz": 1.78}, "Pt": {"Vzz_1e21_V_per_m2": -4.36, "asymmetry": 0.04, "Vzz_axis": "along a"}, "Ga1": {"Vzz_1e21_V_per_m2": null}, "Ga2": {"Vzz_1e21_V_per_m2": -0.2, "asymmetry": 0.09, "isotope": "69Ga", "quadrupole_coupling_size_MHz": 0.829, "highest_NQR_line_MHz": 0.415}, "Ga3": {"Vzz_1e21_V_per_m2": -0.81, "asymmetry": 0.03, "isotope": "69Ga", "quadrupole_coupling_size_MHz": 3.36, "highest_NQR_line_MHz": 1.68}}}, "ground_state": {"method": "r²SCAN", "program": "dft", "energy_above_hull_meV_per_atom": 62, "magnetic_order": "none"}, "notes_on_the_results": {"notes": ["In 10²¹ V/m², Vzz comes out as −0.08 (asymmetry 0.60) at Ga1. That isn't given as a value, since it changes much with the k-points.", "At Pt, a coarser mesh of k-points changes the gradient by 9%.", "By Löwdin's projections in the DFT code, Pt's d orbitals hold 8.96 electrons, and dxy + dx²−y² − (dxz + dyz)/2 − dz² is −0.02, with z along the axis of Vzz. These counts move charge from anions to cations, so they compare only between sites with like neighbours, and to about 0.03 electron. A positive imbalance makes Vzz more positive, but uneven p orbitals, which aren't counted, often outweigh it.", "The gradient at Pt is what is left of large parts that cancel.", "At Sc1, Sc2, Ga2 and Ga3, a coarser mesh of k-points may change the gradient by up to a quarter, or by 0.04 × 10²¹ V/m² where it is small."]}, "run_times": {"this_property": ["r²SCAN single point with electric field gradients (12 atoms, 900 k-points): 2.1 min on 4 vCPUs (Intel Xeon).", "r²SCAN single point with electric field gradients on a coarser k-mesh as a check (12 atoms, 384 k-points): 78 s on 4 vCPUs (Intel Xeon).", "r²SCAN single point (12 atoms, 384 k-points): 53 s on 4 vCPUs (AMD EPYC).", "Together these used 17 vCPU-minutes."]}}